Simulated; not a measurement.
{"property": "adsorption energy", "adsorbate": "PCl3", "adsorbate_name": "phosphorus trichloride", "adsorbate_formula": "Cl3P", "surface": "bare Ir(111)", "series": ["Adsorption of the compounds MCl3 on bare Ir(111), changing the central atom M", "Adsorption of PCl3 on the close-packed faces of bare metals, changing the metal"], "definition": "The energy of the slab with one adsorbate, less those of the relaxed clean slab and the free adsorbate, so that a negative one means binding. It has no zero-point, thermal or spin–orbit term.", "method": "Plane-wave PAW DFT, with a dipole correction and Gaussian smearing of 0.2 eV, extrapolated to none. r²SCAN+rVV10 relaxed the slabs at a cutoff of 570 eV with a shifted 2×2 mesh, and their energies are single points with a shifted 3×3 mesh. rev-vdW-DF2 and vdW-DF2 each relaxed the lowest structure and its references again, with no search of its own (so a looser form may be lower in it) and with the slab scaled to its own lattice, at 510 eV (570 for vdW-DF2). The free adsorbate is in a box, at Γ with 0.01 eV of smearing. The DFT code's cutoffs are the middle of a smooth edge, and its single points have its search for lower electronic states. The slab's runs have no spin.", "slab": "The slab was cut from the bulk crystal, with 4 atomic layers. The lowest 2 are held at the bulk's places. Its cell has 64 Ir, and one adsorbate on one side, which is 0.98 per nm².", "search": "The learned potential PET-MAD with D3 and another learned potential proposed poses from 208 starts and 48 further moves. DFT took a few steps in 10 trials, and went on to relax 4. The search was for the whole molecule, and didn't look for its reactions, whose products may lie much lower. Starts were put in contact, so a barrier may lie between the gas and a structure here.", "known_errors": "Against 16 measured energies of NH₃ and small organic molecules on Cu, Ag, Au and Pt, r²SCAN+rVV10 failed our check. It missed them by 0.22 eV on average (31% of their mean), always binding too strongly, and changes between like cases by 0.22 eV (42%). The other methods' errors in the energies were 11% in rev-vdW-DF2, 34% in vdW-DF2 and 55% in RPBE (4 cases). None of those adsorbates had Cl or P. Against the RPA on its own structures, on Cu, Ru, Mo and TiN, r²SCAN+rVV10 bound molecules more strongly by 0.42 eV on average (44%, in 38 cases), and atoms and radicals by 0.45 eV (12%, in 17). rev-vdW-DF2 did so by 21% and 13%. In 70 random cases, two searches that were at least as thorough as this one differed by over 0.05 eV in five (by up to 1.2 eV, or about 50%), and in a sixth only one of them found a minimum with the molecule whole. So a lower structure is missed in a few per cent or more. In 25 cases, 1.3 to 2 times the area moved the energy by 0.02 eV on average (1%), and 0.19 at most. On ten metallic faces two more held layers moved CO's and O's energies by 0.06 eV on average (2%), and by 0.13 at most. ", "adsorption_energy_eV": {"r²SCAN+rVV10": -2.31, "rev-vdW-DF2": -1.88, "vdW-DF2": -1.27}, "lower_product_from_another_start": {"about": "So in r²SCAN+rVV10 the whole adsorbate is at best metastable. The barrier to this wasn't calculated and may be high, and other products may lie lower.", "binding": "It is split into ClP (bonded to the surface's Ir) and 2 × Cl (bonded to the surface's Ir). Within the adsorbate 2 P–Cl bonds opened.", "energy_from_the_same_zero_eV": {"r²SCAN+rVV10": -4.29, "rev-vdW-DF2": -3.67}}, "log10_of_the_desorption_rate_per_s": {"about": "Only an estimate, which takes the binding energy for the barrier. Its prefactor of 1e16 per second is assumed, and could be off by two or three powers of ten. Each 0.1 eV of error in the energy is about another, and r²SCAN+rVV10 mostly binds too strongly, so the true rate is probably higher, and may lie outside the range. A reaction may come first.", "150 °C": {"r²SCAN+rVV10": -12, "range_over_the_functionals": [-12, 1]}, "300 °C": {"r²SCAN+rVV10": -4, "range_over_the_functionals": [-4, 5]}}, "in_r²SCAN+rVV10": {"geometry": {"about": "A bond here is a distance within 0.4 Å of the sum of two covalent radii, or 0.3 Å with H.", "binding": "Its P is bonded to 1 Ir of the surface.", "bonds_to_the_surface": {"adsorbate P (which had bonds to 3 Cl) to surface Ir": {"ang": [2.16], "bond_index_ICOBI": [0.78]}}, "height_of_its_lowest_P_over_the_outermost_Ir_ang": 2.34, "its_most_changed_bonds_free_and_adsorbed_ang": {"P–Cl": [[2.056, 2.043], [2.055, 2.043], [2.055, 2.043]]}, "angles_free_and_adsorbed_deg": {"at its bonded P": [[100.6, 100.6, 100.7], [100.3, 100.4, 100.4]]}, "largest_move_in_the_slab_but_for_H_ang": {"Ir": 0.19}, "shortest_distance_to_its_periodic_images_ang": 8.26}, "parts_of_the_energy_eV": {"straining_the_slab": 0.22, "straining_the_adsorbate": 0.0, "joining_the_two_in_those_shapes": -2.53}, "rVV10's_term_within_the_whole_eV": -0.53, "bader_charges_e": {"net_on_the_adsorbate's_atoms": 0.16, "at_its_closest_bonds_before_and_after": {"adsorbate P (which had bonds to 3 Cl)": [1.64, 1.82], "surface Ir": [-0.07, -0.17]}}, "dipole_of_the_free_adsorbate_debye": 0.48, "work_function_clean_and_covered_eV": [5.63, 5.17], "d_band_centre_of_the_clean_site_from_the_fermi_level_eV": {"Ir": -2.32}, "vibrations": {"about": "Harmonic and unscaled. The slab is fixed but for atoms bonded to the adsorbate (unless 6.5 or more times as heavy as their partner), so some modes are partly the slab's. The zero-point change is with all of it fixed. The adsorbed list has only modes with over 12% of their kinetic energy on the adsorbate. Modes against the surface are rough, and those under 100 cm⁻¹ aren't listed.", "free_per_cm": [505, 486, 486, 255, 183, 183], "adsorbed_per_cm": [534, 484, 483, 320, 213, 212, 181, 147, 144, 114, 111], "change_of_zero_point_energy_on_adsorption_eV": 0.04}, "other_relaxed_structures": [{"binding": "Its P is bonded to 3 Ir of the surface, in a hollow with an atom of the next layer beneath it.", "closest_bonds": ["adsorbate P (which had bonds to 3 Cl) to surface Ir, 2.38 Å", "adsorbate P (which had bonds to 3 Cl) to surface Ir, 2.38 Å"], "energy_from_the_same_zero_eV": -1.83}], "structure": {"about": "In Å, from the slab's nearest atom, with z along the outward normal.", "cell_ang": [[10.844, 0.0, 0.0], [-5.422, 9.391, 0.0], [0.0, 0.0, 28.0]], "adsorbate": ["P 0.00 0.00 2.16", "Cl 1.81 0.01 3.11", "Cl -0.90 -1.58 3.10", "Cl -0.92 1.56 3.11"], "nearest_atoms_of_the_slab": ["Ir 0.00 0.00 0.00", "Ir -1.37 -2.37 -0.20", "Ir -1.37 2.37 -0.19", "Ir 2.74 0.00 -0.19", "Ir -2.74 0.00 -0.20", "Ir 1.37 -2.37 -0.20", "Ir 1.37 2.37 -0.20", "Ir 0.00 -4.70 -0.19", "Ir -4.07 2.35 -0.19", "Ir -4.07 -2.35 -0.19"]}}, "as_the_other_functionals_relaxed_it": {"rev-vdW-DF2": {"lattice_longer_by_percent": 0.6, "bond_from_its_P_to_Ir_ang": 2.19}, "vdW-DF2": {"lattice_longer_by_percent": 4.0, "bond_from_its_P_to_Ir_ang": 2.22}}, "orbital_levels_from_the_vacuum_eV": {"about": "An empty level within 1.2 eV of the vacuum is left out.", "r²SCAN+rVV10": {"free_adsorbate": {"highest_filled": -7.31, "lowest_empty": -2.1}}}, "runs_below": "They are those on the slab with its adsorbate, and any that ran out of memory. The references' had like inputs, and are left out with their warnings. The first steps were stopped after six on purpose, which the DFT code can call a failure.", "run_times": ["relaxations with a learned potential, and not DFT (68 atoms): 14 s on one shared H100.", "search for poses with the learned potential PET-MAD-S 1.6.0 and D3 (68 atoms): 585 s on 16 vCPUs (Intel Xeon).", "r²SCAN+rVV10 first steps from several poses in the DFT code, 3 runs (68 atoms): 313 to 1,284 s each on 8 vCPUs (AMD EPYC, Intel Xeon).", "r²SCAN+rVV10 relaxation, 3 runs (68 atoms): 137 to 537 s each on 8 vCPUs (Intel Xeon).", "r²SCAN+rVV10 forces at displaced structures, for vibrations, in the DFT code (68 atoms): 4,581 s on 8 vCPUs (Intel Xeon).", "r²SCAN+rVV10 single point, 3 runs (68 atoms): 273 to 1,424 s each on 8 vCPUs (AMD EPYC, Intel Xeon).", "rev-vdW-DF2 relaxation, 2 runs (68 atoms): 112 to 113 s each on 8 vCPUs (AMD EPYC).", "rev-vdW-DF2 single point, 2 runs (68 atoms): 106 to 118 s each on 8 vCPUs (AMD EPYC).", "vdW-DF2 relaxation, 2 runs (68 atoms): 235 to 444 s each on 8 vCPUs (AMD EPYC).", "vdW-DF2 single point, 2 runs (68 atoms): 109 to 205 s each on 8 vCPUs (AMD EPYC, Intel Xeon)."]}